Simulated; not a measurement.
{"formula": "PbWO4I", "space_group": "C2/m", "property": "refractive index and optical absorption", "method": {"name": "r²SCAN+rVV10 by independent particles, moved to HSE06's gap, without excitons, local fields, phonons or spin–orbit coupling", "program": "dft", "known_error": "In our tests on 54 crystals with direct gaps over 1.2 eV, it missed the refractive index measured below the gap by 3% on average, while Abbe numbers were about a quarter too high, and absorption near the edge was often only half the measured."}, "notes": ["Local fields would lower the index and the absorption most for light polarised perpendicular to its layers. In our tests on four layered semiconductors, that index less the one within the layers was 0.2 to 0.6 too high, so a large birefringence may be half the real one, and a small one many times too small or of the wrong sign. If p, d or f levels of Pb, W and I form a band edge, spin–orbit coupling mixes them, which can brighten a weak or forbidden transition, though not one that parity forbids.", "The onsets share the error of HSE06's gap. In our tests on 25 oxides of early transition metals to which it gave 2 to 4 eV, HSE06 missed the measured gap, mostly an edge of absorption, by 0.4 eV on average, and was usually too wide.", "Coordinates of k are in the reciprocal axes of the conventional cell.", "The remaining notes are on the crystal's structure and ground state.", "The gap in r²SCAN+rVV10 is typically 20 to 30% too narrow, by our tests.", "With spin–orbit coupling a gap in r²SCAN+rVV10 is usually too narrow, so it needn't be nearer the real one than the gap without."], "caution": "Some of these results are doubtful; see the notes after them.", "values": {"refractive_index_at_long_wavelengths": 2.09, "electronic_permittivity": 4.36, "refractive_index_at_589_nm": 2.21, "refractive_index_at_589_nm_by_polarisation": {"along b": 2.02, "at 8° from a": 2.12, "nearly perpendicular to the ab plane": 2.48}, "birefringence_at_long_wavelengths": 0.321, "birefringence_at_589_nm": 0.461, "abbe_number": null, "onset_of_direct_absorption_at_1_per_μm_eV": 2.31, "onset_above_band_gap_eV": 0.21, "onset_of_direct_absorption_at_10_per_μm_eV": 2.93, "direct_absorption_at_589_nm_per_μm": 0, "efficiency_of_an_ideal_solar_cell_0.5_μm_thick_by_direct_absorption_percent": 13.6}, "structure": {"cell": {"a": 11.841, "b": 7.219, "c": 7.12, "beta": 104.64}, "sites": [["Pb", "4i", 0.2288, 0, 0.3411], ["W", "4i", 0.1277, 0, 0.7657], ["O", "4i", 0.0233, 0, 0.2444], ["O", "4i", 0.2121, 0, 0.0111], ["O", "8j", 0.1639, 0.1949, 0.6386], ["I", "4i", 0.4673, 0, 0.8059]], "relaxed_in": "r²SCAN+rVV10", "starting_structure": "a calculated one from the Alexandria database"}, "ground_state": {"method": "r²SCAN+rVV10", "program": "dft", "energy_above_hull_meV_per_atom": 124, "magnetic_order": "none"}, "notes_on_the_results": {"notes": ["Every transition is moved up by 0.81 eV, which makes the least direct gap 2.28 eV, as in HSE06. The band gap in HSE06 is 2.10 eV, and without phonons nothing is absorbed between the two.", "The transition across r²SCAN+rVV10's least direct gap, at the zone-boundary point k = (1, 0, −0.5), is forbidden or nearly so: its Kane energy 2|p|²/m is under 0.01 eV. No transition at that point up to 3.0 eV higher has a mean Kane energy of 1 eV.", "The polarisations' onsets lie close together: their spread, from where one reaches 1 per μm to where all do, is 0.08 eV.", "Up to 9 eV, the mean ε₂, smoothed by 0.1 eV, has peaks of 1.6 at 3.0 eV and 6.4 at 6.4 eV.", "The mean index rises by 0.0388 from 656 to 486 nm, for an Abbe number of 31.3, which doesn't count, since the crystal absorbs at or near those wavelengths.", "Sunlight (AM1.5G) offers 12.5 mA/cm² above the band gap of 2.10 eV, of which a film 500 nm thick on a mirror, with no reflection at its front, absorbs 8.3 by direct transitions. With only the radiative loss of a perfect absorber with that gap, a film's efficiency would be 13.6%.", "Spin–orbit coupling, which is left out, narrows the least direct gap by 0.21 eV, and may move the onsets by as much. The absorption at 589 nm could then be much stronger."]}, "run_times": {"this_property": ["HSE06 single point with band energies (14 atoms, 48 k-points, bands at 4 k-points): 35 s on 16 vCPUs (Intel Xeon).", "r²SCAN+rVV10 single point with independent-particle optics (14 atoms, 4×4×4 k-mesh, 136 bands, k·p interpolation between the k-points): 1.8 min on 4 vCPUs (Intel Xeon).", "r²SCAN+rVV10 single point with independent-particle optics (14 atoms, 4×4×4 k-mesh, 1 k-point for the optics, 31 empty bands): 48 s on 4 vCPUs (Intel Xeon).", "Together these used 20 vCPU-minutes."]}}